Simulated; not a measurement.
{"formula": "HgAl2Te4", "space_group": "I-4", "property": "infrared spectrum", "method": {"name": "r²SCAN+rVV10, from the harmonic vibrations at Γ and the Born charges, with the response to a field in r²SCAN", "program": "dft", "known_error": "In our tests of r²SCAN on 200 measured infrared and Raman lines of 41 crystals, half of the frequencies were within 1.6% and nine in ten within 7%, soft ones worst, but no intensity was compared with a measurement."}, "notes": ["By symmetry, the optical modes are 3A, seen in Raman spectra alone; and 5B + 5E, seen in both Raman and infrared spectra.", "Only a few kinds of bond are examined in naming a mode's motion, so it may also stretch others.", "The lines are at their harmonic, transverse frequencies. Stability away from Γ wasn't calculated. Intensities are areas, averaged over directions and for a mole of the formula as it's written. A relative one has the largest as 100, and is null where symmetry forbids the line. Brackets give the direction of the field that is absorbed. Only the main shares of the kinetic energy are given.", "The values leave out spin–orbit coupling.", "The remaining notes are on the crystal's structure and ground state.", "The gap in r²SCAN+rVV10 is typically 20 to 30% too narrow, by our tests.", "With spin–orbit coupling a gap in r²SCAN+rVV10 is usually too narrow, so it needn't be nearer the real one than the gap without."], "caution": "Some of these results are doubtful; see the notes after them.", "structure": {"cell": {"a": 6.176, "c": 11.795}, "sites": [["Hg", "2a", 0, 0, 0], ["Al", "2b", 0, 0, 0.5], ["Al", "2c", 0, 0.5, 0.25], ["Te", "8g", 0.2243, 0.2465, 0.6386]], "relaxed_in": "r²SCAN+rVV10", "starting_structure": "a calculated one from the Materials Project"}, "values": {"infrared_active_lines": 10, "strongest_line_cm-1": 319, "its_intensity_km_per_mol": 552, "total_intensity_km_per_mol": 1786, "highest_polar_longitudinal_frequency_cm-1": 338, "lines": [{"frequency_cm-1": 42, "symmetry": "E (⊥ c)", "relative_intensity": 5, "raman_active": true, "kinetic_energy": "Te 51%, Hg 45%"}, {"frequency_cm-1": 51, "symmetry": "B (∥ c)", "relative_intensity": 1, "raman_active": true, "kinetic_energy": "Hg 54%, Te 38%"}, {"frequency_cm-1": 83, "symmetry": "E (⊥ c)", "relative_intensity": 0, "raman_active": true, "kinetic_energy": "Te 85%"}, {"frequency_cm-1": 96, "symmetry": "B (∥ c)", "relative_intensity": 1, "raman_active": true, "kinetic_energy": "Te 92%"}, {"frequency_cm-1": 103, "symmetry": "A", "relative_intensity": null, "raman_active": true, "kinetic_energy": "Te 100%"}, {"frequency_cm-1": 122, "symmetry": "E (⊥ c)", "relative_intensity": 21, "raman_active": true, "kinetic_energy": "Te 74%, Hg 25%"}, {"frequency_cm-1": 129, "symmetry": "A", "relative_intensity": null, "raman_active": true, "kinetic_energy": "Te 100%"}, {"frequency_cm-1": 138, "symmetry": "B (∥ c)", "relative_intensity": 10, "raman_active": true, "kinetic_energy": "Te 79%, Hg 19%"}, {"frequency_cm-1": 146, "symmetry": "A", "relative_intensity": null, "raman_active": true, "kinetic_energy": "Te 100%"}, {"frequency_cm-1": 263, "symmetry": "B (∥ c)", "relative_intensity": 80, "raman_active": true, "kinetic_energy": "Al 85%, Te 15%", "motion": "stretches Al–Te"}, {"frequency_cm-1": 288, "symmetry": "E (⊥ c)", "relative_intensity": 88, "raman_active": true, "kinetic_energy": "Al 86%", "motion": "stretches Al–Te"}, {"frequency_cm-1": 319, "symmetry": "E (⊥ c)", "relative_intensity": 100, "raman_active": true, "kinetic_energy": "Al 91%", "motion": "stretches Al–Te"}, {"frequency_cm-1": 332, "symmetry": "B (∥ c)", "relative_intensity": 17, "raman_active": true, "kinetic_energy": "Al 91%", "motion": "stretches Al–Te"}]}, "ground_state": {"method": "r²SCAN+rVV10", "program": "dft", "energy_above_hull_meV_per_atom": 0, "magnetic_order": "none"}, "notes_on_the_results": {"notes": ["The second strongest line, at 288 cm⁻¹, is 88% as strong as the strongest, so a small error could make them change places.", "The Born charges, as means over directions and each element's atoms, are 2.63 for Hg, 2.44 for Al and −1.88 for Te. A line's dipole needn't follow from the mean Born charges, since their principal values run from −2.45 to −0.94 for Te."]}, "run_times": {"this_property": ["r²SCAN+rVV10 finite-difference Γ-point phonons with their ground state (7 atoms, 75 k-points): 32 s on 16 vCPUs (AMD EPYC).", "r²SCAN DFPT permittivity and Born charges with their ground state (7 atoms, 75 k-points, 7×7×7 k-mesh for the density and further k-points of its own for the field's response): 97 s on 4 vCPUs (AMD EPYC 9R45).", "Together these used 15 vCPU-minutes."]}}